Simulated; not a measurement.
{"formula": "Ba4ScPu3O12", "space_group": "C2/m", "property": "relaxed structure and formation energy", "method": {"name": "r²SCAN+U (U = 1 eV on Pu)", "program": "dft", "known_error": "On 18 oxides and halides of Np and Pu in our tests, each left out of the fit of its elements' energies, it missed measured formation enthalpies by 0.04 eV per atom on average, but, partly against estimated enthalpies, it put some halides 0.05 to 0.27 too low."}, "notes": ["A learned potential took the relaxation's first steps, and DFT finished it. No distortion of lower symmetry was looked for, except any that an order of spins or orbitals brings, so the crystal may be unstable against one.", "The values with spin–orbit coupling rest on a further run, with no atom moved and the spins started along c. All the others leave it out.", "The hull is built from a list of measured and predicted phases of these elements, in the same method. Most of those were relaxed by a learned potential and then loosely by DFT, which in a few left the potential's cell as it was.", "The energies of the metals with a U, and of O₂, F₂ and Cl₂, each have a shift that is fitted to measured formation enthalpies.", "The density takes Pu's mass number as 244.", "A label such as Ba1 counts that element's sites, in the structure's order.", "The formation energy is relative to bcc Ba, hcp Sc (ferromagnetic in r²SCAN, unlike the real metal; the moments lower that metal by about 40 meV per Sc atom), Pu's fitted energy and O₂'s fitted energy.", "Our list of phases has no other structure of this formula, so none was compared.", "The moments on plutonium are the spins alone, without the orbital moment, which opposes the spin and is usually as large or larger. The real moments on plutonium, and their order, may be quite different, or they may vanish.", "Plutonium has no stable isotope, so this crystal is radioactive.", "The formation energy isn't corrected for spin–orbit coupling.", "In our tests on NpO₂ and PuO₂, the gap in r²SCAN+U was 0.9 to 1.4 eV too narrow (against the measured gaps in McCleskey et al., J. Appl. Phys. 113, 013515, 2013).", "With spin–orbit coupling a gap in r²SCAN+U is usually too narrow, so it needn't be nearer the real one than the gap without.", "r²SCAN+U can choose the wrong magnetic order, or give one to a crystal that really has none.", "With a U, an order of the f orbitals can distort a crystal far more than it really does."], "caution": "Some of these results are doubtful; see the notes after them.", "values": {"formation_energy_eV_per_atom": -3.368, "energy_above_hull_meV_per_atom": 31, "band_gap_eV": 1.17, "density_g_per_cm3": 7.8, "volume_Å3_per_atom": 16.17, "magnetic_order": "antiferromagnetic", "kind_of_order_is_decided_in_this_method": true, "net_moment_μB_per_formula_unit": 0.0, "band_gap_with_spin_orbit_eV": 0.99, "dimensions_of_bonding": 3, "is_polar": false, "nearest_neighbours_Å": {"Pu–O": 2.13, "Sc–O": 2.14, "Ba–O": 2.71}, "neighbours": {"Ba1": "12 O (8 at 2.89 to 2.91 and 4 at 3.35 to 3.43 Å) [BaO₁₂ cuboctahedron]", "Ba2": "12 O (4 at 2.71 to 2.77 and 8 at 3.22 to 3.24 Å) [BaO₁₂ cuboctahedron]", "Ba3": "12 O at 2.87 to 3.23 Å [BaO₁₂ cuboctahedron]", "Sc": "6 O (4 at 2.14 and 2 at 2.20 Å) [ScO₆ octahedron]", "Pu1": "6 O (4 at 2.13 and 2 at 2.14 Å) [PuO₆ octahedron]", "Pu2": "6 O (2 at 2.18, 2 at 2.21 and 2 at 2.23 Å) [PuO₆ octahedron]", "O1": "2 Pu at 2.18 Å (161° apart) and 4 Ba (1 at 2.71, 2 at 3.08 and 1 at 3.43 Å)", "O2 and O3": "1 Pu at 2.14 to 2.21 Å, 1 Sc at 2.14 to 2.20 Å and 4 Ba at 2.77 to 3.35 Å", "O4": "2 Pu at 2.13 and 2.23 Å (167° apart) and 4 Ba at 2.87 to 3.24 Å"}, "shortest_distances_of_other_pairs_Å": {"Ba–Sc": 3.74, "Ba–Pu": 3.74}, "lowest_mixture_of_other_formulas": [{"formula": "BaPuO3", "space_group": "Pnma", "share_of_atoms": 0.5, "formation_energy_eV_per_atom": -3.381, "structure_is_from": "the Materials Project"}, {"formula": "Ba2ScPuO6", "space_group": "Fm-3m", "share_of_atoms": 0.5, "formation_energy_eV_per_atom": -3.417, "structure_is_by_analogy": true}], "energy_above_that_mixture_meV_per_atom": 31}, "structure": {"cell": {"a": 8.607, "b": 12.281, "c": 7.475, "beta": 125.04}, "sites": [["Ba", "2a", 0, 0, 0], ["Ba", "2b", 0, 0.5, 0], ["Ba", "4f", 0.25, 0.25, 0.5], ["Sc", "2c", 0, 0, 0.5], ["Pu", "2d", 0, 0.5, 0.5], ["Pu", "4e", 0.25, 0.25, 0], ["O", "4g", 0, 0.2796, 0], ["O", "4i", 0.2772, 0, 0.5473], ["O", "8j", 0.0978, 0.1236, 0.7448], ["O", "8j", 0.1505, 0.3773, 0.7428]], "relaxed_in": "r²SCAN+U (U = 1 eV on Pu)", "before_relaxation": {"source": "a calculated one from the Alexandria database", "space_group": "Im-3m", "cell": {"a": 8.685}, "sites": [["Ba", "8c", 0.25, 0.25, 0.25], ["Sc", "2a", 0, 0, 0], ["Pu", "6b", 0, 0.5, 0.5], ["O", "12d", 0.25, 0, 0.5], ["O", "12e", 0.249, 0, 0]]}}, "notes_on_the_results": {"notes": ["The crystal's relaxation began in space group Im-3m with 20 atoms in the primitive cell, and didn't keep that symmetry.", "Through its 12 O, each Ba shares faces with 6 Ba, 2 Sc and 6 Pu, and corners with 12 Ba. Through its 6 O, Sc shares faces with 8 Ba, and corners with 6 Pu. Through its 6 O, each Pu shares faces with 8 Ba, and corners with 2 Sc and 4 Pu (Pu–O–Pu 161 to 167°).", "Occupations of the f shells' natural orbitals, out of 1 for each spin, with U = 1 eV on Pu: Pu1, majority 0.99 × 2, 0.98, 0.34, 0.33, 0.31, 0.00 and minority 0.21, 0.20 × 2, 0.07 × 3, 0.00; Pu2, majority 0.99 × 3, 0.97, 0.19, 0.17, 0.13 and minority 0.13, 0.12, 0.11, 0.05 × 2, 0.04, 0.00. These 5f orbitals are found without spin–orbit coupling, which would mix them, so the real states are combinations of them.", "The electrons with a U may settle in several states, and this is the lowest that a search found in this cell. The orbitals with a U have less symmetry than the starting structure, and the atoms were free to follow.", "Whether the band gap is direct is left open, since the calculated cell, of 40 atoms, is nearly 8 copies of a smaller one, whose bands it folds together.", "Its band edges weren't searched for again with spin–orbit coupling, so its gap with that may be too wide."]}, "run_times": {"relaxation_and_ground_state": ["The learned potential PET-OMat, first guess at the structure, which DFT may not use (20 atoms): 6 s on 4 vCPUs (AMD EPYC).", "r²SCAN+U single point, 8 runs (20 atoms, spin-polarised): from 27 s to 14 min (both of those: 3×3×3 k-mesh) on 4 vCPUs (Intel Xeon), summing to 33 min.", "r²SCAN+U single point, 12 runs (spin-polarised): from 21 s (20 atoms, 3×3×3 k-mesh) to 11 min (40 atoms, 18 k-points, light settings) on 16 vCPUs, summing to 41 min.", "r²SCAN+U single point (40 atoms, 54 k-points, spin-polarised): 9.8 min on 32 vCPUs (Intel Xeon).", "r²SCAN+U search for the lowest filling of the orbitals, 3 runs (spin-polarised, light settings): from 10 min (40 atoms, 4 k-points) to 13 min (20 atoms, 2×2×2 k-mesh) on 4 vCPUs (Intel Xeon), summing to 36 min.", "r²SCAN+U relaxation, 2 runs (20 atoms, spin-polarised): 6.7 min (4×4×4 k-mesh, 18 steps) and 10 min (60 k-points, 7 steps) on 16 vCPUs.", "r²SCAN+U relaxation (20 atoms, 4×4×4 k-mesh, spin-polarised, 21 steps): 52 min on 32 vCPUs (Intel Xeon).", "r²SCAN+U relaxation, with its SCF unconverged (20 atoms, 4×4×4 k-mesh, spin-polarised, 7 steps): 15 min on 16 vCPUs (Intel Xeon).", "r²SCAN+U single point with band energies, 3 runs (40 atoms, spin-polarised): from 63 s (12 k-points, bands at 11 k-points) to 7.9 min (54 k-points, bands at 47 k-points) on 16 vCPUs, summing to 11 min.", "r²SCAN+U+SOC single point with band energies (40 atoms, 12 k-points, bands at 11 k-points): 78 min on 16 vCPUs (Intel Xeon).", "Together these used 81 vCPU-hours."]}}